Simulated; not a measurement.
{"formula": "Ba3SiBr2", "space_group": "Immm", "property": "orbital make-up of the electronic states", "method": {"name": "r²SCAN+rVV10, with Löwdin's projections of the states", "program": "our DFT code", "known_error": "In our tests on 61 crystals, our DFT code and VASP agreed within 0.05 eV on a centre and 1 point on a share nine times in ten, but another choice of orbitals often changes a share by 10 to 60% of itself, and typically moves a centre by 0.1 eV, or by 0.3 for an early metal's d and 0.7 for a metal's p."}, "notes": ["Our DFT code projects the states on free atoms' orbitals, made orthogonal by Löwdin's method, and our own script averages over energy, so counts and shares are approximate.", "A shell's centre is the mean energy of the middle 80% of its filled states, over all its element's atoms, and its marks are the means around their 10% and 90% points. Its count includes its share of the bonds, so a formally empty shell has one too.", "Energies are from the Fermi level, and states are counted down to −17 eV. A shell may have gaps between its marks, so its centre is a mean and needn't be a level. Weight in a distant band can pull a mark far out, and the centre too.", "Densities of states are of both spins, and are converged to about 5%, except beside narrow peaks and in dips. Those at the Fermi level are averaged over about 0.1 eV, so beside a steep edge they take in its tail.", "The rest of the states lies in shells that aren't named, such as most elements' outer s, or in no orbital, as between the atoms. Most metals' empty p shells aren't projected on, so their neighbours' counts and shares take in part of that weight.", "The empty d shell of Ba is projected on for the shares, and not for the counts.", "The d shell of Ba is wide enough to take in part of the neighbours' states, so its weight at the Fermi level can be too high.", "These states are calculated without spin–orbit coupling, which would split Ba 5p and Br 4p."], "caution": "The crystal's structure or ground state is in some doubt; see the notes after the results.", "structure": {"cell": {"a": 4.83, "b": 6.663, "c": 14.326}, "sites": [["Ba", "2a", 0, 0, 0], ["Ba", "4i", 0, 0, 0.3493], ["Si", "2d", 0.5, 0, 0.5], ["Br", "4j", 0.5, 0, 0.17]], "relaxed_in": "r²SCAN+rVV10", "starting_structure": "a calculated one, made by putting other elements into a structure from the Materials Project or the Crystallography Open Database and relaxing it with the learned potential PET-OMat"}, "values": {"filled_shells": {"Ba 5p": {"electrons_per_atom": 5.9, "centre_eV": -14.17, "lower_mark_eV": -14.5, "upper_mark_eV": -14.0}, "Si 3p": {"electrons_per_atom": 4.4, "centre_eV": -0.61, "lower_mark_eV": -1.6, "upper_mark_eV": -0.2}, "Br 4p": {"electrons_per_atom": 5.8, "centre_eV": -5.51, "lower_mark_eV": -5.9, "upper_mark_eV": -5.3}}, "states_at_the_fermi_level_per_eV_per_atom": 0.1, "mean_states_per_eV_per_atom_in_ranges_from_the_fermi_level": {"−1.5 to 0 eV": 0.67, "−0.3 to 0 eV": 0.64, "0 to 0.3 eV": 0.093, "0 to 1.5 eV": 0.39}, "shares_at_the_fermi_level_percent": {"Si 3p": 53, "Ba 5d": 41, "Br 4p": 1, "the rest": 5}, "states_at_the_fermi_level_per_eV_per_atom_of_its_element": {"Ba 5d": 0.085, "Si 3p": 0.33, "Br 4p": 0.002}}, "ground_state": {"method": "r²SCAN+rVV10", "program": "our DFT code", "energy_above_hull_meV_per_atom": 0, "magnetic_order": "none"}, "notes_on_the_results": {"notes": ["Within 1.5 eV of the Fermi level the density of states, per eV and atom and averaged over about 0.1 eV, is highest (1.14) at −0.80 eV. It stays above half of that from −1.03 to −0.12 eV. Unaveraged, it is under 0.002, as in a gap or a very light band, from about −5.06 to −1.31 eV.", "The remaining notes are on the crystal's structure and ground state.", "The ground state's bands, in r²SCAN+rVV10, touch or overlap only slightly, and that functional can close a real gap."]}, "run_times": {"this_property": ["Our DFT code, r²SCAN+rVV10 single point with density of states, 2 runs (6 atoms, 8×8×8 k-mesh, 14×14×14 k-mesh for the density of states): 36 to 46 s each on 16 vCPUs (Intel Xeon).", "Of these, the runs added for the analysis of the shells (methods run: r²SCAN+rVV10) used 12 vCPU-minutes.", "Of these, the runs added for the analysis of the Fermi level (methods run: r²SCAN+rVV10) used 9.6 vCPU-minutes.", "A calculation may also rest on runs that weren't added for it."]}}